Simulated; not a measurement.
{"formula": "NaLiHgSe2", "space_group": "C2/m", "property": "orbital make-up of the electronic states", "method": {"name": "r²SCAN+rVV10, with Löwdin's projections of the states", "program": "our DFT code", "known_error": "In our tests on 61 crystals, our DFT code and VASP agreed within 0.05 eV on a centre and 1 point on a share nine times in ten, but another choice of orbitals often changes a share by 10 to 60% of itself, and typically moves a centre by 0.1 eV, or by 0.3 for an early metal's d and 0.7 for a metal's p."}, "notes": ["Our DFT code projects the states on free atoms' orbitals, made orthogonal by Löwdin's method, and our own script averages over energy, so counts and shares are approximate.", "A shell's centre is the mean energy of the middle 80% of its filled states, over all its element's atoms, and its marks are the means around their 10% and 90% points. Its count includes its share of the bonds, so a formally empty shell has one too.", "Energies are from the valence-band top, and states are counted down to −17 eV. A shell may have gaps between its marks, so its centre is a mean and needn't be a level. Weight in a distant band can pull a mark far out, and the centre too.", "The shares of the highest filled and the lowest empty state are means over any states that are degenerate with them. Those within 0.3 eV can differ, since a flatter band nearby can outweigh that state.", "These states are calculated without spin–orbit coupling, which would split Hg 5d and Se 4p.", "The remaining notes are on the crystal's structure and ground state.", "Without spin–orbit coupling, a narrow gap in r²SCAN+rVV10 of a compound of Sb, Te, Hg or Tl can be too wide as well as too narrow."], "caution": "Some of these results are doubtful; see the notes after them.", "structure": {"cell": {"a": 14.008, "b": 4.203, "c": 8.316, "beta": 97.72}, "sites": [["Na", "4i", 0.2107, 0, 0.1935], ["Li", "4i", 0.1584, 0, 0.5659], ["Hg", "4i", 0.4775, 0, 0.2377], ["Se", "4i", 0.1278, 0, 0.8611], ["Se", "4i", 0.3563, 0, 0.5977]], "relaxed_in": "r²SCAN+rVV10", "starting_structure": "a calculated one from the Alexandria database"}, "values": {"filled_shells": {"Hg 5d": {"electrons_per_atom": 9.9, "centre_eV": -6.46, "lower_mark_eV": -6.8, "upper_mark_eV": -5.7}, "Se 4p": {"electrons_per_atom": 5.2, "centre_eV": -1.76, "lower_mark_eV": -4.4, "upper_mark_eV": -0.6}}, "shares_within_0.3_eV_of_the_valence_band_top_percent": {"Se 4p": 90, "Hg 5d": 7, "the rest": 2}, "shares_within_0.3_eV_of_the_conduction_band_bottom_percent": {"Se 4p": 29, "Hg 5d": 2, "the rest": 70}, "shares_of_the_highest_filled_state_percent": {"Se 4p": 92, "Hg 5d": 7, "the rest": 1}, "shares_of_the_lowest_empty_state_percent": {"Se 4p": 22, "Hg 5d": 2, "the rest": 76}}, "ground_state": {"method": "r²SCAN+rVV10", "program": "our DFT code", "energy_above_hull_meV_per_atom": 37, "magnetic_order": "none"}, "notes_on_the_results": {"notes": ["The rest of the states lies in shells that aren't named, such as most elements' outer s, or in no orbital, as between the atoms. At the conduction-band bottom it is so large that the named shells are a poor description. Most metals' empty p shells aren't projected on, so their neighbours' counts and shares take in part of that weight."]}, "run_times": {"this_property": ["Our DFT code, r²SCAN+rVV10 single point with density of states (10 atoms, 108 k-points, 1,372-point k-mesh for the density of states): 66 s on 16 vCPUs (Intel Xeon)."]}}